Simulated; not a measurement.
{"formula": "C16H14BrNO4", "space_group": "P2_1", "property": "relaxed structure and formation energy", "method": {"name": "r²SCAN+rVV10", "program": "dft", "known_error": "On molecular and organic crystals with hydrogen in our tests, none with a Hubbard U, it put 14 formation energies 0.1 eV per atom below their measured enthalpies, and made volumes 5% too small, on average. Its competing phases and elements may have used any of our builds. Put on one zero, their energies agreed within 0.13 meV per atom in nine of ten, but about one magnetic run in fifty ended in another state."}, "notes": ["The hull is built from a list of measured and predicted phases of these elements, in the same method. Most of those were relaxed by a learned potential and then loosely by DFT, which in a few left the potential's cell as it was.", "The formation energy leaves out zero-point energy, which matters with so much hydrogen.", "The cohesive energy is relative to free atoms, and not to free molecules.", "An organic compound can lie far above the hull and still keep, since its bonds change only over high barriers.", "The groups are judged by their atoms' distances, and leave out bonds to metals.", "A label such as C1 counts that element's sites, in the structure's order.", "The formation energy is relative to graphite, H₂ molecules, O₂ molecules, N₂ molecules and solid Br₂.", "Our list of phases has no other structure of this formula, so none was compared.", "In a crystal of molecules, the gap in r²SCAN+rVV10 was typically 35 to 45% narrower than by G₀W₀ in our tests."], "structure": {"cell": {"a": 11.5, "b": 5.468, "c": 11.622, "beta": 111.25}, "sites": [["C", "2a", 0.0204, 0.0011, 0.38], ["C", "2a", 0.0158, 0.8277, 0.2747], ["C", "2a", 0.1098, 0.9064, 0.2187], ["C", "2a", 0.1465, 0, 0.483], ["C", "2a", 0.1983, 0.6349, 0.3741], ["C", "2a", 0.2268, 0.7676, 0.4999], ["C", "2a", 0.2182, 0.7974, 0.278], ["C", "2a", 0.244, 0.7691, 0.8886], ["C", "2a", 0.2746, 0.5588, 0.9608], ["C", "2a", 0.2918, 0.8065, 0.796], ["C", "2a", 0.3518, 0.3837, 0.9386], ["C", "2a", 0.3691, 0.6313, 0.7733], ["C", "2a", 0.3981, 0.4195, 0.8447], ["C", "2a", 0.4179, 0.0103, 0.551], ["C", "2a", 0.43, 0.6747, 0.68], ["C", "2a", 0.4545, 0.3435, 0.2671], ["H", "2a", -0.0036, 0.1897, 0.3495], ["H", "2a", 0.0466, 0.4323, 0.5802], ["H", "2a", 0.0792, 0.3019, 0.7908], ["H", "2a", 0.1928, 0.6411, 0.5538], ["H", "2a", 0.1823, 0.9038, 0.9046], ["H", "2a", 0.2369, 0.531, 0.0329], ["H", "2a", 0.2459, 0.4588, 0.3883], ["H", "2a", 0.2686, 0.9717, 0.7405], ["H", "2a", 0.3071, 0.8271, 0.2691], ["H", "2a", 0.3753, 0.2173, 0.9929], ["H", "2a", 0.3676, 0.2497, 0.2563], ["H", "2a", 0.4573, 0.282, 0.8266], ["H", "2a", 0.4562, 0.4993, 0.651], ["H", "2a", 0.4496, 0.4253, 0.18], ["O", "2a", 0.0656, 0.5976, 0.3286], ["O", "2a", 0.1817, 0.1711, 0.5538], ["O", "2a", 0.3842, 0.149, 0.4636], ["O", "2a", 0.4715, 0.5376, 0.355], ["N", "2a", 0.3556, 0.8152, 0.5719], ["Br", "2a", 0.0758, 0.1564, 0.1004]], "relaxed_in": "r²SCAN+rVV10", "before_relaxation": {"source": "a measured one from the Crystallography Open Database", "space_group": "P2_1", "cell": {"a": 11.695, "b": 5.583, "c": 11.825, "beta": 111.85}, "sites": [["C", "2a", 0.0198, 0, 0.3676], ["C", "2a", 0.0212, 0.8302, 0.2664], ["C", "2a", 0.1183, 0.9088, 0.2174], ["C", "2a", 0.1409, 0.0007, 0.4755], ["C", "2a", 0.201, 0.6447, 0.3737], ["C", "2a", 0.222, 0.7744, 0.4953], ["C", "2a", 0.2236, 0.8045, 0.281], ["C", "2a", 0.2456, 0.7699, 0.886], ["C", "2a", 0.2774, 0.5657, 0.9557], ["C", "2a", 0.2898, 0.8083, 0.7932], ["C", "2a", 0.3519, 0.3972, 0.9335], ["C", "2a", 0.365, 0.6374, 0.7695], ["C", "2a", 0.3946, 0.4313, 0.8393], ["C", "2a", 0.4115, 0.0158, 0.5523], ["C", "2a", 0.4226, 0.6807, 0.676], ["C", "2a", 0.4602, 0.3396, 0.2721], ["H", "2a", 0.0017, 0.1644, 0.3344], ["H", "2a", 0.0469, 0.4514, 0.6047], ["H", "2a", 0.062, 0.3141, 0.7997], ["H", "2a", 0.1916, 0.6619, 0.5436], ["H", "2a", 0.1933, 0.8852, 0.9012], ["H", "2a", 0.2477, 0.5412, 0.0195], ["H", "2a", 0.2486, 0.4917, 0.3863], ["H", "2a", 0.2688, 0.9508, 0.746], ["H", "2a", 0.2997, 0.8258, 0.2706], ["H", "2a", 0.3744, 0.2572, 0.9825], ["H", "2a", 0.3861, 0.2466, 0.266], ["H", "2a", 0.4443, 0.3121, 0.8228], ["H", "2a", 0.4438, 0.5241, 0.6476], ["H", "2a", 0.4497, 0.3991, 0.1899], ["O", "2a", 0.0689, 0.6042, 0.3213], ["O", "2a", 0.1707, 0.1654, 0.5463], ["O", "2a", 0.3793, 0.1556, 0.469], ["O", "2a", 0.4776, 0.535, 0.3546], ["N", "2a", 0.3495, 0.8252, 0.5712], ["Br", "2a", 0.087, 0.1501, 0.1001]]}}, "values": {"formation_energy_eV_per_atom": -0.189, "energy_above_hull_meV_per_atom": 285, "cohesive_energy_eV_per_atom": 5.01, "band_gap_eV": 3.71, "gap_is_direct": true, "least_direct_gap_eV": 3.71, "density_g_per_cm3": 1.78, "volume_Å3_per_atom": 9.46, "magnetic_order": "none", "covalent_groups_of_non_metals_per_formula_unit": {"C16H14BrNO4": 1}, "dimensions_of_bonding": 0, "is_polar": true, "nearest_neighbours_Å": {"C–H": 1.08, "C–O": 1.21, "C–C": 1.33, "C–N": 1.36, "C–Br": 1.88}, "neighbours": {"C1": "2 H at 1.09 and 1.10 Å (109° apart) and 2 C at 1.51 and 1.53 Å (C–C–C 112°)", "C2 and C5": "1 H at 1.09 Å, 1 O at 1.43 to 1.44 Å and 2 C at 1.51 to 1.56 Å", "C3": "2 C at 1.33 and 1.51 Å (109° apart) and 1 Br at 1.88 Å", "C4": "1 O at 1.21 Å and 2 C at 1.51 and 1.54 Å", "C6 and C15": "1 H at 1.09 to 1.10 Å, 1 N at 1.44 to 1.46 Å and 2 C at 1.51 to 1.56 Å", "C7": "1 H at 1.08 Å and 2 C at 1.33 and 1.51 Å (C–C–C 106°)", "C8, C9, C10, C11 and C13": "1 H at 1.08 to 1.09 Å and 2 C at 1.39 to 1.40 Å (C–C–C 120 to 121°)", "C12": "3 C (1 at 1.39, 1 at 1.40 and 1 at 1.51 Å)", "C14": "2 O at 1.21 and 1.35 Å and 1 N at 1.36 Å", "C16": "2 H at 1.09 Å (110° apart), 1 O at 1.44 Å and 1 C at 1.55 Å (O–C–C 106°)", "H1, H2, H3, H4, H5, H6, H7, H8, H9, H10, H11, H12, H13 and H14": "1 C at 1.08 to 1.10 Å", "O1 and O4": "2 C at 1.35 to 1.44 Å (104 to 110° apart)", "O2 and O3": "1 C at 1.21 Å", "N": "3 C (1 at 1.36, 1 at 1.44 and 1 at 1.46 Å)", "Br": "1 C at 1.88 Å"}, "lowest_mixture_of_other_formulas": [{"formula": "C", "share_of_atoms": 0.431}, {"formula": "H2O", "space_group": "R-3", "share_of_atoms": 0.333, "formation_energy_eV_per_atom": -1.067, "structure_is_from": "the Materials Project"}, {"formula": "NH4Br", "space_group": "P-43m", "share_of_atoms": 0.167, "formation_energy_eV_per_atom": -0.6, "structure_is_from": "the Materials Project"}, {"formula": "CH4", "space_group": "I-43m", "share_of_atoms": 0.069, "formation_energy_eV_per_atom": -0.258, "structure_is_from": "the Materials Project"}], "energy_above_that_mixture_meV_per_atom": 285}, "measured": ["Measured at 173 K: a = 11.695 Å, b = 5.583 Å, c = 11.825 Å and β = 111.85° (Journal of the American Chemical Society, 2011; COD 4106754). The relaxed volume is 5.0% smaller. In the measured cell, the relaxed fractional coordinates put every atom but H within 0.15 Å of its measured place, and every H within 0.31 Å. A measured place of H is often rough, above all where it was found with X-rays, which hardly see H and put it too near the atom that it is bonded to."], "notes_on_the_results": {"notes": ["DFT reaches this structure both by itself and after a learned potential has taken the relaxation's first steps. No distortion of lower symmetry was looked for, except any that an order of spins or orbitals brings, so the crystal may be unstable against one.", "The strongest bonds, judged by their lengths, form separate C₁₆H₁₄O₄NBr groups, and the shortest contact between those is H–H at 2.15 Å. Between atoms other than H it is O–O at 2.83 Å.", "No moments survive from a start with parallel spins.", "The band gap is direct, at a point near k = (0.48, 0.36, −0.48). Here k is in the reciprocal axes of the conventional cell."]}, "run_times": {"relaxation_and_ground_state": ["The learned potential PET-MAD, first guess at the structure, which DFT may not use (72 atoms): 36 s on 4 vCPUs (Intel Xeon).", "r²SCAN+rVV10 single point, 2 runs (72 atoms, 12 k-points, spin-polarised): 22 to 37 s each on 16 vCPUs.", "r²SCAN+rVV10 relaxation, 4 runs (72 atoms): from 30 s (12 k-points, 12 steps) to 66 s (72 k-points, 2 steps) on 16 vCPUs, summing to 2.9 min.", "r²SCAN+rVV10 single point with band energies, 2 runs (72 atoms, 16 k-points): 31 s (bands at 42 k-points) and 35 s (bands at 48 k-points) on 16 vCPUs (AMD EPYC).", "Together these used 81 vCPU-minutes."]}}